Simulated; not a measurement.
{"formula": "C15H13Cl2CoN5S", "space_group": "P-1", "property": "orbital make-up of the electronic states", "method": {"name": "r²SCAN+rVV10, with Löwdin's projections of the states", "program": "our DFT code", "known_error": "In our tests on 61 crystals, our DFT code and VASP agreed within 0.05 eV on a centre and 1 point on a share nine times in ten, but another choice of orbitals often changes a share by 10 to 60% of itself, and typically moves a centre by 0.1 eV, or by 0.3 for an early metal's d and 0.7 for a metal's p."}, "notes": ["Our DFT code projects the states on free atoms' orbitals, made orthogonal by Löwdin's method, and our own script averages over energy, so counts and shares are approximate.", "A shell's centre is the mean energy of the middle 80% of its filled states, over all its element's atoms, and its marks are the means around their 10% and 90% points. Its count includes its share of the bonds, so a formally empty shell has one too.", "Energies are from the valence-band top, and states are counted down to −12 eV. A shell may have gaps between its marks, so its centre is a mean and needn't be a level. Weight in a distant band can pull a mark far out, and the centre too.", "The shares of the highest filled and the lowest empty state are means over any states that are degenerate with them. Those within 0.3 eV can differ, since a flatter band nearby can outweigh that state.", "The rest of the states lies in shells that aren't named, such as most elements' outer s, or in no orbital, as between the atoms. Most metals' empty p shells aren't projected on, so their neighbours' counts and shares take in part of that weight.", "The remaining notes are on the crystal's structure and ground state.", "Without a U, the gap in r²SCAN+rVV10 of a compound with moments on an open d shell can be several times too narrow.", "r²SCAN+rVV10 can choose the wrong magnetic order, or give one to a crystal that really has none."], "caution": "Some of these results are doubtful; see the notes after them.", "structure": {"cell": {"a": 8.274, "b": 8.783, "c": 13.354, "alpha": 78.03, "beta": 80.05, "gamma": 67.76}, "sites": [["Co", "2i", 0.1874, 0.1005, 0.1897], ["C", "2i", 0.0157, 0.7184, 0.2419], ["C", "2i", 0.0483, 0.7818, 0.32], ["C", "2i", 0.0892, 0.1381, 0.6112], ["C", "2i", 0.178, 0.8683, 0.8567], ["C", "2i", 0.1562, 0.2654, 0.7636], ["C", "2i", 0.2079, 0.5986, 0.6605], ["C", "2i", 0.2138, 0.3677, 0.9911], ["C", "2i", 0.2605, 0.1221, 0.6193], ["C", "2i", 0.2662, 0.682, 0.5702], ["C", "2i", 0.2963, 0.1867, 0.6959], ["C", "2i", 0.3207, 0.5263, 0.737], ["C", "2i", 0.3481, 0.8461, 0.8815], ["C", "2i", 0.4322, 0.6924, 0.5578], ["C", "2i", 0.4581, 0.379, 0.3638], ["C", "2i", 0.4864, 0.5368, 0.7272], ["N", "2i", 0.0429, 0.884, 0.8356], ["N", "2i", 0.155, 0.2803, 0.9428], ["N", "2i", 0.19, 0.3293, 0.8449], ["N", "2i", 0.2639, 0.4444, 0.8326], ["N", "2i", 0.2819, 0.4703, 0.9222], ["H", "2i", 0.0649, 0.0843, 0.552], ["H", "2i", 0.1191, 0.6598, 0.1854], ["H", "2i", 0.0767, 0.5946, 0.672], ["H", "2i", 0.181, 0.7732, 0.3247], ["H", "2i", 0.1801, 0.7414, 0.51], ["H", "2i", 0.34, 0.9424, 0.9244], ["H", "2i", 0.3673, 0.0561, 0.5669], ["H", "2i", 0.3304, 0.3673, 0.3729], ["H", "2i", 0.4012, 0.7248, 0.9289], ["H", "2i", 0.436, 0.8515, 0.8109], ["H", "2i", 0.4294, 0.1714, 0.7055], ["H", "2i", 0.4322, 0.5201, 0.21], ["H", "2i", 0.4748, 0.7583, 0.4867], ["S", "2i", 0.208, 0.3539, 0.1213], ["Cl", "2i", 0.2306, 0.0802, 0.3543], ["Cl", "2i", 0.3875, 0.8801, 0.128]], "relaxed_in": "r²SCAN+rVV10", "starting_structure": "a measured one from the Crystallography Open Database"}, "values": {"filled_shells": {"Co 3d": {"electrons_per_atom": 7.3, "centre_eV": -2.1, "lower_mark_eV": -4.5, "upper_mark_eV": -0.1}, "C 2p": {"electrons_per_atom": 2.7, "centre_eV": -5.59, "lower_mark_eV": -9.8, "upper_mark_eV": -2.0}, "N 2p": {"electrons_per_atom": 2.9, "centre_eV": -5.83, "lower_mark_eV": -10.2, "upper_mark_eV": -3.0}, "H 1s": {"electrons_per_atom": 0.7, "centre_eV": -6.38, "lower_mark_eV": -9.9, "upper_mark_eV": -4.1}, "S 3p": {"electrons_per_atom": 4.4, "centre_eV": -2.54, "lower_mark_eV": -5.9, "upper_mark_eV": -0.6}, "Cl 3p": {"electrons_per_atom": 5.7, "centre_eV": -2.26, "lower_mark_eV": -3.8, "upper_mark_eV": -1.0}}, "shares_within_0.3_eV_of_the_valence_band_top_percent": {"Co 3d": 70, "Cl 3p": 16, "S 3p": 7, "C 2p": 3, "N 2p": 2, "the rest": 1}, "shares_within_0.3_eV_of_the_conduction_band_bottom_percent": {"N 2p": 74, "C 2p": 20, "Co 3d": 2, "the rest": 3}, "shares_of_the_highest_filled_state_percent": {"Co 3d": 65, "S 3p": 14, "Cl 3p": 12, "N 2p": 4, "C 2p": 3, "the rest": 1}, "shares_of_the_lowest_empty_state_percent": {"N 2p": 70, "C 2p": 21, "Co 3d": 5, "Cl 3p": 1, "H 1s": 1, "the rest": 4}}, "ground_state": {"method": "r²SCAN+rVV10", "program": "our DFT code", "energy_above_hull_meV_per_atom": 321, "magnetic_order": "antiferromagnetic", "kind_of_order_is_decided_in_this_method": false}, "notes_on_the_results": {"notes": ["What a shell has below the lowest energy that is counted, as in the 2s bands of N, O and F, is left out, so its count can be short. That limit may run through a band here, so the marks and centres of N 2p may depend on it.", "The remaining notes are on the crystal's structure and ground state.", "Its volume ends 6% smaller than in the measured structure from which it began. The calculation leaves out thermal and zero-point expansion.", "The magnetic order is undecided, since the lowest states are too close to rank with confidence."]}, "run_times": {"this_property": ["Our DFT code, r²SCAN+rVV10 single point with density of states (74 atoms, 36 k-points, 280-point k-mesh for the density of states, spin-polarised): 27 min on 16 vCPUs (Intel Xeon)."]}}